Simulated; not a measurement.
{"formula": "Pb2Bi2Te5", "space_group": "P-3m1", "property": "phonon spectrum", "method": {"name": "harmonic phonons by finite displacements in r²SCAN+rVV10", "program": "The DFT code for the forces and phonopy 4.13 for the interpolation, with our own scripts for the force constants and sums", "known_error": "In our tests on crystals that r²SCAN makes metals without moments, the entropy at 298 K was typically 2% from the measured one and at worst 13% too low (13 crystals), the highest optical frequency at Γ, without any longitudinal shift, typically 4% and at worst 14% (14), and the zone's boundary wasn't tested."}, "notes": ["The force constants are from frozen waves at 4 distinct wavevectors, on a superlattice that is at least 8 Å across. The softest waves were calculated again with more k-points.", "The electrons are smeared by 0.15 eV, which weakens any anomaly that comes from the Fermi surface.", "The sums over the modes are given whether or not the crystal survives to each temperature, and leave out anharmonicity, thermal expansion and the electrons' part.", "The k-points can move a metal's low modes far: in our tests a denser mesh raised one by half in one metal, and made a large imaginary one real in another.", "An instability that the Fermi surface causes between the calculated wavevectors could be missed, as could a weak one to a uniform strain.", "The Debye temperature is that of a Debye spectrum with the same mean frequency, and can lie far from the usual one, which rests on the sound waves.", "The dispersion's lines are in the reciprocal axes of the conventional cell, and run from Γ up to the wave that doubles the primitive cell. A point with * is interpolated, which is least sure for the lowest branches, and can make a real mode imaginary. On a superlattice under 10 Å across, a low mode with * can be off by half or more, as one was in our test of HfVGe.", "The vibrations are calculated without spin–orbit coupling, which can shift them with such heavy atoms."], "caution": "Some of these results are doubtful; see the notes after them.", "structure": {"cell": {"a": 4.455, "c": 18.454}, "sites": [["Pb", "2c", 0, 0, 0.3368], ["Bi", "2d", "1/3", "2/3", 0.1081], ["Te", "1a", 0, 0, 0], ["Te", "2d", "1/3", "2/3", 0.4227], ["Te", "2d", "1/3", "2/3", 0.8005]], "relaxed_in": "r²SCAN+rVV10", "starting_structure": "a calculated one from the Materials Project"}, "values": {"has_imaginary_modes": false, "highest_frequency_cm-1": 139, "optical_frequencies_at_gamma_cm-1": [23, 23, 24, 24, 33, 36, 40, 40, 60, 77, 77, 89, 89, 99, 99, 112, 112, 112, 115, 115, 126, 136, 138, 139], "frequencies_at_zone_boundary_cm-1": {"A": [10, 10, 15, 18, 18, 22, 28, 28, 40, 40, 42, 59, 77, 77, 90, 90, 99, 99, 112, 112, 114, 115, 115, 128, 136, 138, 138], "L": [32, 34, 39, 39, 40, 43, 48, 52, 53, 55, 59, 73, 80, 83, 89, 97, 98, 102, 107, 107, 111, 114, 115, 117, 123, 127, 129], "M": [32, 35, 36, 37, 42, 44, 49, 51, 51, 55, 59, 73, 80, 83, 89, 97, 98, 102, 107, 107, 111, 114, 116, 116, 123, 127, 129]}, "dispersion_cm-1": {"(ζ, 0, 0)": {"ζ = 0": [0, 0, 0, 23, 23, 24, 24, 33, 36, 40, 40, 60, 77, 77, 89, 89, 99, 99, 112, 112, 112, 115, 115, 126, 136, 138, 139], "ζ = 1/4*": [20, 29, 29, 33, 35, 40, 41, 44, 49, 50, 55, 67, 84, 84, 90, 92, 98, 99, 106, 109, 112, 115, 118, 121, 123, 129, 131], "ζ = 1/2": [32, 35, 36, 37, 42, 44, 49, 51, 51, 55, 59, 73, 80, 83, 89, 97, 98, 102, 107, 107, 111, 114, 116, 116, 123, 127, 129]}, "(ζ, ζ, 0)": {"ζ = 0": [0, 0, 0, 23, 23, 24, 24, 33, 36, 40, 40, 60, 77, 77, 89, 89, 99, 99, 112, 112, 112, 115, 115, 126, 136, 138, 139], "ζ = 1/3*": [33, 33, 42, 42, 44, 46, 55, 55, 62, 62, 65, 77, 88, 88, 88, 98, 98, 100, 101, 112, 112, 113, 113, 116, 119, 119, 119], "ζ = 1/2": [32, 35, 36, 37, 42, 44, 49, 51, 51, 55, 59, 73, 80, 83, 89, 97, 98, 102, 107, 107, 111, 114, 116, 116, 123, 127, 129]}, "(0, 0, ζ)": {"ζ = 0": [0, 0, 0, 23, 23, 24, 24, 33, 36, 40, 40, 60, 77, 77, 89, 89, 99, 99, 112, 112, 112, 115, 115, 126, 136, 138, 139], "ζ = 1/4*": [7, 7, 9, 20, 20, 27, 27, 27, 40, 40, 40, 60, 77, 77, 89, 89, 99, 99, 112, 112, 113, 115, 115, 127, 136, 138, 139], "ζ = 1/2": [10, 10, 15, 18, 18, 22, 28, 28, 40, 40, 42, 59, 77, 77, 90, 90, 99, 99, 112, 112, 114, 115, 115, 128, 136, 138, 138]}}, "density_of_states": {"bin_width_cm-1": 10, "percent_of_modes": [0, 1, 4, 11, 13, 10, 3, 3, 9, 10, 9, 17, 9, 2]}, "mean_frequency_cm-1": 79, "mean_frequency_by_element_cm-1": {"Pb": 67, "Bi": 66, "Te": 89}, "debye_temperature_of_the_mean_frequency_K": 152, "widest_gap_cm-1": 0, "zero_point_energy_meV_per_atom": 14.7, "vibrational_free_energy_meV_per_atom": {"50 K": 12, "100 K": 2, "200 K": -34, "298 K": -83, "600 K": -276, "1000 K": -592}, "vibrational_entropy_J_per_K_mol_atoms": {"50 K": 12.6, "100 K": 26.2, "200 K": 42.3, "298 K": 52.1, "600 K": 69.4, "1000 K": 82.1}, "isochoric_heat_capacity_J_per_K_mol_atoms": {"50 K": 16.3, "100 K": 22.1, "200 K": 24.2, "298 K": 24.6, "600 K": 24.9, "1000 K": 24.9}, "isochoric_specific_heat_at_298_K_J_per_g_K": 0.151, "mean_on_site_force_constant_N_per_m": {"Pb": 73, "Bi": 64, "Te": 67}, "rms_displacement_along_one_axis_at_298_K_Å": {"Pb": 0.146, "Bi": 0.121, "Te": 0.126}, "rms_displacement_along_one_axis_at_0_K_Å": {"Pb": 0.042, "Bi": 0.039, "Te": 0.043}, "rms_displacement_by_axis_at_298_K_Å": {"Pb": {"c": 0.159, "perpendicular to c": 0.14}, "Bi": {"c": 0.138, "perpendicular to c": 0.111}, "Te": {"c": 0.147, "perpendicular to c": 0.113}}}, "ground_state": {"method": "r²SCAN+rVV10", "program": "dft", "energy_above_hull_meV_per_atom": 68, "magnetic_order": "none"}, "notes_on_the_results": {"notes": ["The zone's boundary is listed only where a wave doubles the cell. The softest mode there has 45% of its kinetic energy on Bi, 41% on Te and 14% on Pb, and moves the atoms mostly perpendicular to c. Bi moves furthest.", "The spectrum has no gap wider than 6 cm⁻¹.", "The displacements are rough, since they rest on long waves that slide layers, chains or molecules past one another.", "It's calculated as a metal, without LO–TO splitting, so if the real crystal has a gap, the top of each band of modes may be too low.", "The remaining notes are on the crystal's structure and ground state.", "Another structure of this formula, one from Alexandria in space group P-3m1 too but with its atoms arranged differently, lies 60 meV per atom below the crystal.", "The ground state's bands, in r²SCAN+rVV10, touch or overlap only slightly, and that functional can close a real gap.", "Spin–orbit coupling takes the ground state's density of states at the Fermi level from 0.07 to 0.04 per eV per atom."]}, "run_times": {"this_property": ["r²SCAN+rVV10 single point (9 atoms, 288 k-points): 27 s on 4 vCPUs (AMD EPYC).", "r²SCAN+rVV10 single point, 42 runs: from 18 s (9 atoms, 1,024 k-points) to 3.8 min (18 atoms, 512 k-points) on 16 vCPUs, summing to 54 min.", "phonopy, phonon spectrum and thermal properties from given force constants (9 atoms): 2 s on 4 vCPUs (AMD EPYC).", "phonopy, phonon density of states from given force constants (9 atoms): 2 s on 4 vCPUs (AMD EPYC).", "phonopy, phonon dispersion from given force constants (9 atoms): 1 s on 4 vCPUs (AMD EPYC).", "Together these used 14 vCPU-hours."]}}